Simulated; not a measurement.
{"material": "amorphous SiO₂/largely crystalline HfO₂ with an oxide layer of 75% Nb and 25% Sr", "family": "dipole layers between amorphous silica and largely crystalline hafnia", "design": {"dopant": "Sr", "codopant": "Nb", "share": 75}, "added_cations_1e14_per_cm2": {"Nb": 5.44, "Sr": 1.81}, "method": "Learned potentials made this structure. NEP89 quenched the two films, and PET-MAD relaxed them, and then, with every mass set to 25 u, melted the middle of the stack at 5000 K, held it at 3200 K for 4.5 ps, cooled it to 1400 K in 9 ps and then to 100 K, and relaxed it. r²SCAN at 500 eV (PAW, Γ point, dipole correction) then relaxed it for up to 12 steps, towards 0.12 eV/Å. Atoms tagged 0 stayed where the potentials put them, and those tagged 2 moved as one body. The undoped stacks' and crystalline oxides' values were calculated beforehand in the DFT code, with the same PAW files. A threshold shift is the vacuum step of a blank, which is the same stack with a layer of HfO₂, less this stack's.", "check_against_measurements": "This method missed its check: for six elements, differences between mean shifts were 0.32 V off, where 0.25 was allowed and predicting no change gives 0.44. That supports a large change's direction, and not its size. The other quantities are unchecked. No measured shift was compared for Nb. Measured with Sr alone, in other stacks: the most negative of five caps of unknown dose (Kirsch et al., Applied Physics Letters, 2008), whose shifts were 0.25 to 0.6 V in size (Sivasubramani et al., VLSI Symposium 2007).", "limits": "There is no silicon channel, gate metal or fixed charge, and the layer was put at the interface by hand. The potentials have no explicit long-range electrostatics. PET-MAD's energies favour large dipoles more than r²SCAN's do, so it probably exaggerates differences between layers. The slab's free faces can set its gap. The melt's height is fixed by an assumed volume for each oxide, which the added thickness mostly repeats.", "note": "This is one small glass. Its step scatters from glass to glass by 0.6 to 1.2 V, depending on the layer, so only the mean of many is a prediction. A state's shares are as the DFT code divides it among the atoms, and another division would give other shares.", "zero_of_the_shifts": "The blank only adds HfO₂ to HfO₂, which should shift nothing, yet its vacuum step lies 0.26 ± 0.05 V from that of the stack with no layer, for an unknown cause. So the zero of these shifts is unsure by about that much, and those from the blank were mostly more negative than the measured ones.", "threshold_shift_of_all_cells_V": {"mean": -0.516, "standard_error": 0.071, "cells": 128, "mean_from_the_stack_with_no_layer": -0.252}, "r2SCAN": {"vacuum_step_hafnia_less_silica_eV": -1.717, "slab_gap_eV": 2.875, "highest_filled_state_shares": {"Si": 0.02, "O": 0.94, "Hf": 0.0, "Nb": 0.03, "Sr": 0.01}, "lowest_empty_state_shares": {"Si": 0.0, "O": 0.31, "Hf": 0.06, "Nb": 0.62, "Sr": 0.0}, "threshold_shift_V": 0.177, "largest_force_left_eV_per_angstrom": 0.116, "dopants": {"Nb": {"effective_coordination_number": 4.71, "oxygen_bond_angstrom": 1.919, "share_of_its_oxygens_on_Si": 0.33, "share_of_its_oxygens_on_Hf": 0.52}, "Sr": {"effective_coordination_number": 4.8, "oxygen_bond_angstrom": 2.497, "share_of_its_oxygens_on_Si": 0.44, "share_of_its_oxygens_on_Hf": 0.33}}, "Si_O_Si_bridges": 43, "oxygens_on_one_Si": 10, "O_O_bonds": 0}, "structure_from_the_learned_potentials": {"cell_angstrom": [10.5, 10.5, 30.0], "elements": "Si O Si O O O O Si Si Si O Si Si O O O O O Si O O O Si Si O O Si O O Si Si O Si O O O O O Si O O Si O O O O O Si Si O O O O Si Si O O O O O O Si Si O O O O Si O Si O O O Hf Hf O Hf Hf O Hf Hf O O O O O O O O O Hf Hf Hf O O O O O O O Hf Hf Hf Hf O O O O Hf O O O Hf O O Hf O O O O O Hf O O O O O Hf O O O O Hf O Hf Hf Hf Hf O O O O O Hf O O Nb Sr Nb O O O O O O O O O O Nb O Nb O O O Nb O Sr Nb", "tags": "1111100100001101100111010101011000010011100001010010110000011100101110112221112112112111112221111212111212121111121222121121221211121111121112211111111111111111111111111", "positions_angstrom": [[6.462, 6.936, 9.682], [0.919, 9.209, 16.789], [2.38, 7.098, 11.688], [1.672, 4.869, 15.806], [7.146, 0.355, 9.749], [4.228, 0.771, 6.053], [3.615, 0.023, 8.408], [0.053, 6.477, 10.227], [8.544, 1.323, 6.169], [1.654, 8.799, 6.674], [7.317, 7.693, 6.151], [6.32, 3.353, 6.206], [8.024, 5.77, 11.838], [6.9, 2.951, 10.234], [10.498, 6.438, 8.595], [6.647, 5.984, 10.999], [9.127, 6.616, 10.983], [3.289, 8.769, 6.504], [4.272, 9.977, 7.023], [7.014, 8.361, 10.148], [7.864, 6.245, 13.402], [9.968, 6.478, 16.758], [1.027, 1.058, 5.885], [5.628, 2.996, 9.241], [3.034, 5.487, 8.07], [4.483, 2.034, 9.886], [7.544, 6.204, 6.793], [0.144, 3.757, 17.693], [8.376, 9.32, 8.034], [3.199, 1.767, 10.821], [7.437, 2.821, 11.763], [3.107, 3.1, 7.18], [0.102, 6.146, 7.015], [7.594, 2.522, 5.621], [7.888, 10.376, 5.754], [8.451, 1.523, 11.947], [9.104, 5.886, 6.486], [1.35, 9.315, 8.215], [1.05, 3.62, 10.463], [9.738, 0.168, 10.025], [0.621, 5.096, 10.86], [2.081, 4.222, 7.715], [1.308, 1.248, 7.49], [0.946, 4.78, 6.707], [2.177, 1.953, 5.106], [2.437, 3.174, 11.182], [8.712, 1.345, 7.814], [6.366, 9.754, 10.651], [7.343, 9.203, 6.754], [6.665, 4.953, 6.213], [3.506, 1.048, 12.238], [1.139, 9.95, 5.626], [3.951, 4.815, 14.088], [3.986, 5.745, 9.366], [8.544, 0.18, 8.938], [5.803, 9.532, 7.145], [6.145, 2.661, 7.684], [0.892, 7.412, 6.365], [7.179, 6.339, 8.372], [8.323, 4.19, 11.967], [1.294, 3.569, 8.904], [9.871, 1.252, 11.227], [2.012, 0.276, 8.602], [4.918, 3.121, 5.368], [3.212, 6.019, 10.774], [10.025, 1.533, 5.524], [2.002, 0.921, 10.067], [0.917, 1.477, 13.695], [4.968, 4.467, 9.36], [3.613, 2.255, 5.879], [4.913, 7.053, 9.214], [6.45, 9.96, 12.275], [2.023, 9.668, 23.045], [9.029, 7.996, 24.175], [0.29, 5.56, 22.566], [9.244, 10.466, 16.338], [9.039, 2.708, 22.0], [7.186, 5.928, 18.392], [9.038, 4.57, 23.072], [2.076, 2.709, 18.147], [5.584, 7.923, 20.402], [7.279, 6.751, 24.303], [5.27, 6.678, 18.575], [7.33, 1.117, 21.748], [5.527, 1.604, 23.749], [1.455, 3.037, 13.63], [7.284, 8.976, 20.874], [1.978, 1.892, 20.03], [1.539, 2.3, 16.196], [3.987, 3.972, 17.841], [3.77, 0.269, 23.582], [7.271, 0.268, 23.593], [5.526, 8.005, 24.168], [3.73, 8.704, 20.696], [3.798, 3.601, 21.557], [0.155, 9.047, 21.073], [8.7, 3.265, 16.25], [3.781, 9.191, 24.885], [0.251, 1.184, 21.807], [9.029, 1.6, 23.765], [0.251, 0.397, 19.93], [8.61, 3.052, 18.283], [3.772, 0.241, 19.839], [3.79, 5.563, 22.565], [3.894, 6.063, 20.597], [2.028, 1.604, 23.747], [7.184, 6.376, 20.518], [2.018, 7.097, 22.368], [9.49, 8.582, 17.233], [3.758, 1.007, 21.731], [7.309, 1.417, 18.087], [1.948, 9.85, 19.459], [2.017, 2.7, 21.979], [5.54, 4.577, 23.062], [2.306, 6.902, 18.501], [0.268, 0.266, 23.592], [5.52, 7.096, 22.362], [3.779, 6.749, 24.306], [6.414, 2.618, 12.956], [0.275, 9.186, 24.893], [4.903, 9.934, 14.25], [7.215, 0.353, 19.831], [7.269, 9.189, 24.894], [0.351, 6.279, 20.623], [2.038, 4.574, 23.064], [0.28, 6.745, 24.312], [7.283, 3.669, 21.52], [7.294, 5.561, 22.565], [1.955, 4.515, 19.203], [9.11, 2.003, 19.973], [10.078, 1.807, 14.645], [5.528, 9.669, 23.033], [5.45, 2.362, 17.78], [0.501, 1.192, 18.056], [0.336, 5.727, 18.568], [8.999, 7.98, 20.396], [5.551, 2.65, 21.93], [2.025, 8.0, 24.174], [7.31, 5.852, 16.247], [5.529, 9.769, 19.292], [0.279, 3.68, 21.561], [9.032, 7.093, 22.367], [9.023, 9.664, 23.048], [1.763, 8.016, 20.399], [8.767, 8.175, 15.294], [9.053, 9.921, 19.223], [8.741, 6.359, 15.167], [6.114, 4.182, 14.657], [0.56, 0.403, 16.231], [9.98, 4.937, 14.489], [10.286, 2.685, 10.675], [7.972, 7.767, 18.396], [1.108, 7.589, 10.781], [1.609, 0.306, 14.549], [0.458, 0.793, 12.317], [3.654, 1.322, 18.064], [1.795, 6.321, 13.008], [10.486, 7.786, 18.875], [5.509, 1.77, 19.995], [3.59, 5.598, 18.824], [5.757, 2.242, 15.922], [10.473, 3.516, 15.665], [3.238, 8.311, 12.305], [6.729, 3.931, 18.304], [8.946, 5.033, 18.978], [2.205, 4.801, 14.043], [4.771, 9.724, 10.583], [7.075, 0.652, 14.449], [4.366, 9.852, 12.561]]}, "structure_after_r2SCAN": {"cell_angstrom": [10.5, 10.5, 30.0], "elements": "Si O Si O O O O Si Si Si O Si Si O O O O O Si O O O Si Si O O Si O O Si Si O Si O O O O O Si O O Si O O O O O Si Si O O O O Si Si O O O O O O Si Si O O O O Si O Si O O O Hf Hf O Hf Hf O Hf Hf O O O O O O O O O Hf Hf Hf O O O O O O O Hf Hf Hf Hf O O O O Hf O O O Hf O O Hf O O O O O Hf O O O O O Hf O O O O Hf O Hf Hf Hf Hf O O O O O Hf O O Nb Sr Nb O O O O O O O O O O Nb O Nb O O O Nb O Sr Nb", "tags": "1111100100001101100111010101011000010011100001010010110000011100101110112221112112112111112221111212111212121111121222121121221211121111121112211111111111111111111111111", "positions_angstrom": [[6.455, 6.933, 9.677], [0.664, 9.123, 16.862], [2.385, 7.026, 11.702], [1.512, 4.754, 15.756], [7.151, 0.349, 9.76], [4.228, 0.771, 6.053], [3.615, 0.023, 8.408], [0.047, 6.457, 10.23], [8.544, 1.323, 6.169], [1.654, 8.799, 6.674], [7.317, 7.693, 6.151], [6.32, 3.353, 6.206], [8.007, 5.762, 11.832], [6.879, 2.937, 10.25], [10.498, 6.438, 8.595], [6.634, 5.98, 10.991], [9.122, 6.609, 10.992], [3.289, 8.769, 6.504], [4.272, 9.977, 7.023], [7.016, 8.353, 10.144], [7.81, 6.252, 13.389], [9.758, 6.448, 16.794], [1.027, 1.058, 5.885], [5.622, 2.991, 9.242], [3.034, 5.487, 8.07], [4.458, 2.053, 9.899], [7.544, 6.204, 6.793], [-0.108, 3.708, 17.65], [8.376, 9.32, 8.034], [3.194, 1.752, 10.853], [7.439, 2.809, 11.772], [3.107, 3.1, 7.18], [0.102, 6.146, 7.015], [7.594, 2.522, 5.621], [7.888, 10.376, 5.754], [8.449, 1.511, 11.922], [9.104, 5.886, 6.486], [1.35, 9.315, 8.215], [1.058, 3.596, 10.477], [9.748, 0.147, 10.006], [0.588, 5.062, 10.857], [2.081, 4.222, 7.715], [1.308, 1.248, 7.49], [0.946, 4.78, 6.707], [2.177, 1.953, 5.106], [2.417, 3.153, 11.257], [8.712, 1.345, 7.814], [6.37, 9.742, 10.656], [7.343, 9.203, 6.754], [6.665, 4.953, 6.213], [3.515, 1.006, 12.255], [1.139, 9.95, 5.626], [3.853, 4.586, 14.124], [3.99, 5.735, 9.359], [8.544, 0.18, 8.938], [5.803, 9.532, 7.145], [6.145, 2.661, 7.684], [0.892, 7.412, 6.365], [7.179, 6.339, 8.372], [8.316, 4.185, 11.952], [1.337, 3.553, 8.925], [9.867, 1.21, 11.222], [2.012, 0.276, 8.602], [4.918, 3.121, 5.368], [3.214, 5.961, 10.772], [10.025, 1.533, 5.524], [2.005, 0.914, 10.075], [0.758, 1.34, 13.745], [4.985, 4.471, 9.334], [3.613, 2.255, 5.879], [4.904, 7.055, 9.222], [6.444, 9.915, 12.285], [1.676, 9.558, 23.095], [8.682, 7.886, 24.225], [-0.057, 5.45, 22.616], [9.002, 10.397, 16.401], [8.693, 2.6, 22.05], [6.897, 5.801, 18.441], [8.692, 4.46, 23.122], [1.786, 2.628, 18.208], [5.26, 7.814, 20.45], [6.933, 6.642, 24.353], [4.977, 6.573, 18.63], [6.998, 1.01, 21.801], [5.18, 1.494, 23.799], [1.228, 2.922, 13.695], [6.965, 8.867, 20.919], [1.644, 1.817, 20.088], [1.316, 2.193, 16.249], [3.7, 3.86, 17.929], [3.423, 0.159, 23.632], [6.924, 0.158, 23.643], [5.18, 7.895, 24.218], [3.409, 8.601, 20.738], [3.454, 3.496, 21.617], [-0.182, 8.964, 21.14], [8.478, 3.056, 16.22], [3.435, 9.081, 24.935], [-0.097, 1.09, 21.861], [8.683, 1.49, 23.815], [-0.08, 0.318, 19.981], [8.338, 2.915, 18.246], [3.458, 0.141, 19.889], [3.443, 5.453, 22.615], [3.585, 5.943, 20.643], [1.682, 1.494, 23.797], [6.861, 6.248, 20.558], [1.671, 6.988, 22.418], [9.224, 8.525, 17.302], [3.424, 0.906, 21.783], [7.0, 1.291, 18.126], [1.62, 9.776, 19.54], [1.668, 2.595, 22.039], [5.193, 4.467, 23.112], [2.011, 6.823, 18.565], [-0.078, 0.156, 23.642], [5.173, 6.987, 22.412], [3.432, 6.64, 24.356], [6.433, 2.587, 12.978], [-0.072, 9.076, 24.943], [4.874, 9.851, 14.245], [6.896, 0.254, 19.881], [6.922, 9.079, 24.944], [-0.02, 6.182, 20.669], [1.692, 4.464, 23.114], [-0.067, 6.636, 24.362], [6.932, 3.562, 21.574], [6.948, 5.451, 22.615], [1.645, 4.449, 19.231], [8.771, 1.91, 20.01], [9.889, 1.634, 14.661], [5.182, 9.559, 23.083], [5.153, 2.233, 17.789], [0.188, 1.136, 18.111], [0.029, 5.65, 18.604], [8.689, 7.871, 20.452], [5.202, 2.54, 21.985], [1.679, 7.89, 24.224], [7.102, 5.764, 16.283], [5.212, 9.663, 19.347], [-0.068, 3.581, 21.613], [8.686, 6.983, 22.417], [8.676, 9.554, 23.098], [1.428, 7.936, 20.45], [8.469, 8.14, 15.377], [8.736, 9.82, 19.26], [8.522, 6.326, 15.215], [6.02, 4.021, 14.746], [0.323, 0.313, 16.288], [9.745, 4.849, 14.573], [10.315, 2.637, 10.693], [7.728, 7.616, 18.454], [1.118, 7.543, 10.8], [1.433, 0.19, 14.637], [0.4, 0.681, 12.332], [3.341, 1.216, 18.121], [1.796, 6.219, 13.007], [10.222, 7.718, 18.947], [5.19, 1.666, 20.045], [3.295, 5.514, 18.86], [5.487, 2.089, 15.949], [10.272, 3.397, 15.648], [3.26, 8.234, 12.306], [6.466, 3.809, 18.228], [8.655, 4.888, 18.969], [2.114, 4.657, 14.024], [4.774, 9.724, 10.573], [7.016, 0.574, 14.503], [4.37, 9.797, 12.545]]}, "run_times": ["melt and quench of 2 cells with the learned potential PET-MAD, 64 runs (169 atoms): 2,205 to 4,944 s each on 4 vCPUs (AMD EPYC, Intel Xeon).", "r²SCAN relaxation, 128 runs (169 atoms): 111 to 1,099 s each on 16 vCPUs (AMD EPYC, Intel Xeon).", "HSE06 single point, 4 runs (169 atoms): 455 to 618 s each on 16 vCPUs (AMD EPYC)."]}